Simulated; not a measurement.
{"formula": "HfGe2", "space_group": "P6_222", "property": "electric field gradients and quadrupole couplings", "method": {"name": "r²SCAN", "program": "dft", "known_error": "In our tests on 74 crystals, 83 quadrupole couplings of various elements lay typically 10% from the measured ones, and within 25% four times in five, though small ones can be far off."}, "notes": ["The gradients are for atoms at rest. Vzz is the tensor's principal value of largest size. A coupling is the size of eQVzz/h, for the isotope's tabulated quadrupole moment Q (Stone, IAEA, INDC(NDS)-0833, 2021).", "Spin–orbit coupling is left out, which can move the gradients at and beside Hf. In our tests it moved some heavy elements' by next to nothing, and Bi's in Bi₂Se₃ by over half."], "caution": "Some of these results are doubtful; see the notes after them.", "values": {"sites": {"Hf": {"Vzz_1e21_V_per_m2": -4.51, "asymmetry": 0.15, "isotope": "177Hf", "quadrupole_coupling_size_MHz": 367, "highest_NQR_line_MHz": 78.5}, "Ge": {"Vzz_1e21_V_per_m2": -9.54, "asymmetry": 0.63, "Vzz_axis": "at 68° to its shortest bond (to Ge)", "isotope": "73Ge", "quadrupole_coupling_size_MHz": 45.2, "highest_NQR_line_MHz": 7.29}}}, "structure": {"cell": {"a": 5.103, "c": 7.015}, "sites": [["Hf", "3c", 0.5, 0, 0], ["Ge", "6i", 0.1644, 0.3288, 0]], "relaxed_in": "r²SCAN", "starting_structure": "a calculated one from the Alexandria database"}, "ground_state": {"method": "r²SCAN", "program": "dft", "energy_above_hull_meV_per_atom": 64, "magnetic_order": "none"}, "notes_on_the_results": {"notes": ["By Löwdin's projections, Ge's p orbital along the axis of Vzz holds 1.01 electrons, and the two across it 0.86 each on average. These counts move charge from anions to cations, so they compare only between sites with like neighbours, and to about 0.03 electron. In our tests an imbalance of under 0.2 electron followed the gradient poorly.", "At Hf, a coarser mesh of k-points may change the gradient by up to a quarter, or by 0.04 × 10²¹ V/m² where it is small.", "The remaining notes are on the crystal's structure and ground state.", "The crystal lies 64 meV per atom above another structure of this formula, a measured one (COD 2310673) in space group Cmcm."]}, "run_times": {"this_property": ["r²SCAN single point with electric field gradients (9 atoms, 3,072 k-points): 23 s on 16 vCPUs (AMD EPYC).", "r²SCAN single point with electric field gradients (9 atoms, 1,521 k-points): 45 s on 4 vCPUs (AMD EPYC).", "r²SCAN single point (9 atoms, 700 k-points): 33 s on 4 vCPUs (AMD EPYC).", "Together these used 11 vCPU-minutes."]}}